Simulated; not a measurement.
{"formula": "CuZnAl", "space_group": "P2_1/m", "property": "electric field gradients and quadrupole couplings", "method": {"name": "r²SCAN", "program": "dft", "known_error": "In our tests on 74 crystals, 83 quadrupole couplings of various elements lay typically 10% from the measured ones, and within 25% four times in five, though small ones can be far off."}, "notes": ["The gradients are for atoms at rest. Vzz is the tensor's principal value of largest size. A coupling is the size of eQVzz/h, for the isotope's tabulated quadrupole moment Q (Stone, IAEA, INDC(NDS)-0833, 2021)."], "caution": "Some of these results are doubtful; see the notes after them.", "values": {"sites": {"Cu": {"Vzz_1e21_V_per_m2": 0.64, "asymmetry": 0.32, "Vzz_axis": "along b", "isotope": "63Cu", "quadrupole_coupling_size_MHz": 3.39, "highest_NQR_line_MHz": 1.73}, "Zn": {"Vzz_1e21_V_per_m2": 2.56, "asymmetry": 0.46, "isotope": "67Zn", "quadrupole_coupling_size_MHz": 7.56, "highest_NQR_line_MHz": 2.18}, "Al": {"Vzz_1e21_V_per_m2": 1.19, "asymmetry": 0.42, "isotope": "27Al", "quadrupole_coupling_size_MHz": 4.22, "highest_NQR_line_MHz": 1.22}}}, "structure": {"cell": {"a": 4.525, "b": 4.522, "c": 4.526, "beta": 119.68}, "sites": [["Cu", "2e", 0.0144, 0.25, 0.3356], ["Zn", "2e", 0.3414, 0.25, 0.994], ["Al", "2e", 0.6872, 0.25, 0.6698]], "relaxed_in": "r²SCAN", "starting_structure": "a calculated one from the Alexandria database"}, "ground_state": {"method": "r²SCAN", "program": "dft", "energy_above_hull_meV_per_atom": 68, "magnetic_order": "none"}, "notes_on_the_results": {"notes": ["At Cu, a coarser mesh of k-points changes the gradient by 11%.", "By Löwdin's projections, Cu's d orbitals hold 9.74 electrons, and dxy + dx²−y² − (dxz + dyz)/2 − dz² is −0.01, with z along the axis of Vzz. These counts move charge from anions to cations, so they compare only between sites with like neighbours, and to about 0.03 electron. A positive imbalance makes Vzz more positive, but uneven p orbitals, which aren't counted, often outweigh it.", "At Zn and Al, a coarser mesh of k-points may change the gradient by up to a quarter, or by 0.04 × 10²¹ V/m² where it is small."]}, "run_times": {"this_property": ["r²SCAN single point with electric field gradients, 2 runs (6 atoms): 13 s (2,304 k-points) and 23 s (5,096 k-points) on 16 vCPUs (AMD EPYC).", "r²SCAN single point (6 atoms, 1,188 k-points): 18 s on 4 vCPUs (AMD EPYC).", "Together these used 11 vCPU-minutes."]}}